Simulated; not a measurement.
{"property": "XPS core-level shifts at a defect", "host": "zinc-blende ZnS", "formula": "ZnS", "space_group": "F-43m", "defect": "Au on a site of Zn", "symbol": "Au_Zn(-1)", "charge": -1, "series": ["Core-level shifts of the host's atoms around a guest on a site of Zn in zinc-blende ZnS"], "method": "Every value is calculated by DFT, and not measured, in the plane-wave PAW program VASP 6.6.1. The cell has 216 sites, on a lattice from r²SCAN in our DFT code, with one mean-value k-point, a cutoff of 320 eV, a finer grid for the density than usual and the PAW files Au, S_GW and Zn. The start is the lowest state of this charge in an earlier search of many sites, shapes and spins, in r²SCAN and HSE06. Its relaxation is in the meta-GGA r²SCAN, as a closed shell. That state's bonds, charges and core levels are used to choose at most three atoms, within 5.5 Å of the defect. On that structure, r²SCAN, the screened hybrid HSE06 and the GGA PBEsol give each one's binding energy as the difference of two total energies (ΔSCF), without and with a whole core hole. Its electron leaves the cell, the valence electrons relax, and the atoms and the other core electrons are held. The hole has no spin, and there is no spin–orbit coupling. Such an energy holds a constant of the PAW file, so only its shift is given, from a reference in the same supercell. Our own code aligns each cell with the perfect one by its far atoms' core levels, and takes out the potential of a charged defect's images, as Kumagai and Oba's point charges (Phys. Rev. B 89, 195205) in the crystal's calculated static permittivity. Bader charges are from critic2, with the smooth valence density summed in the whole density's basins, so they can differ from all-electron ones. The warm-ups start from neutral atoms' density, which in a charged cell draws a harmless warning from VASP's mixer (BRMIX).", "definitions": "A positive shift is to a higher binding energy. It's that between two peaks of one sample, with one Fermi level, in the limit of few defects. A defect that moves the Fermi level also moves all the peaks together, which isn't counted. A charged defect's own potential is counted, with no screening by free carriers or by a nearby defect of the other sign. The initial-state part is from the Kohn–Sham core level in the ground state, and the screening part is the rest, which is negative where the electrons screen the hole better than at the reference. The final state is the one that an SCF with a closed shell reached, and there are no satellites, widths or intensities. Few atoms lie beside a dilute defect, so a shift doesn't show that its peak could be seen. A small v is a vacancy.", "lab_check": "This method missed its lab check, whose mark was a mean miss of 25%. On 36 shifts of a host's atom with one or two known bonds changed, r²SCAN's mean miss was 0.63 eV, or 56% of the measured shifts' mean size (59% in HSE06 and 52% in PBEsol). Of the 34 that were measured at 0.3 eV or more, it gave 33 the right sign and 1 almost no shift, but it gave the smaller shift of Si–H in silicon the wrong sign. All are lines of O, C, Si, Ge or As, so no metal's line was checked, and none was measured at a lone defect in a bulk crystal. They are of the same bond at a surface, at an interface or in a film, where its strain, screening and charge differ. Our shift was too large in 13 of the 14 where our defect was charged (mostly O–H), and too small in 15 of the 22 where it was neutral. On 6 shifts between two forms of a guest, mostly in heavily doped or implanted samples, r²SCAN's mean miss was 2.55 eV (89%), with every sign right. Most of that miss is from two shifts in SiO₂ between forms of opposite charge, which it made about 2.5 times too large.", "known_error": "In our tests in r²SCAN, a cell about twice as large moved 35 shifts at 16 charged defects by a mean 0.02 eV (1.5% of their mean size) and at most 0.08, and 12 shifts at 6 neutral ones by a mean 0.04 eV (6%) and at most 0.15, at a deep defect in silicon. A cutoff of 600 eV with harder PAW files for the light elements moved 20 shifts by a mean 0.01 eV (0.7%). Like atoms' core levels in the perfect cells differ by up to 0.04 eV, and mostly by under 0.01, so a shift of under 0.1 eV means little. Searching 47 defects again, with three times the random moves, found a state that was over 0.1 eV lower at 5 of their 154 stable charges (3%), all in oxides.", "notes": ["Au's own line isn't given, as this defect is the reference for Au's other forms in this crystal.", "In our tests on a few gas molecules, the frozen core of this PAW file for S made S 2p shifts about 6% larger than all-electron ΔSCF's in PySCF."], "lines": [{"line": "S 2p", "atom": "S5", "which": "the S whose bonds the defect changes most, or one of several such, which is on or near a site of its own, 2.5 Å from the nearest part of the defect", "neighbours_in_r²SCAN": "3 Zn at 2.28 Å and 1 Au at 2.48 Å", "Bader_charge_in_r²SCAN_e": -0.85, "against": "the line of S in the perfect crystal", "shift_eV": {"r²SCAN": -0.76, "HSE06": -0.77, "PBEsol": -0.7}, "agreement_between_methods": "The three methods agree on the sign. They span 0.07 eV, or 9% of their mean size.", "parts_in_r²SCAN_eV": {"initial_state": -0.66, "screening": -0.1}, "alignment_and_images_included_in_r²SCAN_eV": -0.26, "reference_sites_in_r²SCAN": [{"neighbours": "4 Zn at 2.33 Å", "Bader_charge_e": -0.94}]}, {"line": "Zn 2p", "atom": "Zn12", "which": "of the Zn at and around the defect, the one with the largest initial-state shift, which is on or near a site of its own, 3.8 Å from the nearest part of the defect", "neighbours_in_r²SCAN": "4 S at 2.28 to 2.35 Å", "Bader_charge_in_r²SCAN_e": 0.94, "against": "the line of Zn in the perfect crystal", "shift_eV": {"r²SCAN": -0.49, "HSE06": -0.5, "PBEsol": -0.47}, "agreement_between_methods": "The three methods agree on the sign. They span 0.03 eV, or 6% of their mean size.", "parts_in_r²SCAN_eV": {"initial_state": -0.46, "screening": -0.03}, "alignment_and_images_included_in_r²SCAN_eV": -0.25, "reference_sites_in_r²SCAN": [{"neighbours": "4 S at 2.33 Å", "Bader_charge_e": 0.94}]}], "structure_in_r²SCAN": {"shape": "One Au lies on a 4-fold site of Zn, with 4 S at 2.46 to 2.48 Å.", "largest_force_eV_per_Å": 0.02, "nearest_and_most_shifted_atoms": {"columns": "atom, x, y and z (Å from the defect's middle), Bader charge (e), and initial-state shift (eV; S 2p and Zn 2p) from its own site in the perfect crystal, or for one of the defect's own atoms from its reference", "rows": ["Au1 0.000 0.000 0.000 +0.12 –", "S2 -1.423 -1.422 1.418 -0.85 -0.64", "S3 1.436 1.436 1.411 -0.85 -0.65", "S4 1.434 -1.414 -1.439 -0.85 -0.66", "S5 -1.415 1.435 -1.439 -0.85 -0.66", "Zn6 -0.009 -2.690 2.686 +0.94 -0.46", "Zn7 -2.690 -0.008 2.686 +0.94 -0.46", "Zn8 -2.690 -2.690 0.004 +0.94 -0.46", "Zn9 0.028 2.707 2.683 +0.94 -0.46", "Zn10 2.706 0.029 2.683 +0.94 -0.46", "Zn11 2.705 -2.687 -0.033 +0.94 -0.46", "Zn12 -2.687 2.706 -0.033 +0.94 -0.46", "Zn13 0.028 -2.686 -2.710 +0.94 -0.46", "Zn14 -2.687 0.029 -2.710 +0.94 -0.46", "Zn15 2.707 2.707 0.005 +0.94 -0.46", "Zn16 2.706 -0.009 -2.710 +0.94 -0.46"]}, "primitive_cell_Å": ["2.6951 -2.6951 0.0000", "-2.6951 0.0000 -2.6951", "2.6951 2.6951 0.0000"], "supercell_matrix": [[-3, 0, 3], [-3, 0, -3], [-3, -6, -3]], "nearest_image_Å": 16.2}, "run_times": ["r²SCAN relaxation in VASP, with core levels and a triplet's single point (216 atoms): 1,502 s on 16 vCPUs (AMD EPYC).", "r²SCAN relaxation of the perfect cell in VASP, with core levels (216 atoms): 794 s on 16 vCPUs (Intel Xeon).", "r²SCAN single point in VASP, and its Bader charges in critic2, 2 runs (216 atoms): 1,174 to 1,267 s each on 16 vCPUs (AMD EPYC, Intel Xeon).", "r²SCAN single points without a core hole and with each, in VASP, from a semilocal warm-up, 3 runs (216 atoms): 1,336 to 2,546 s each on 16 vCPUs (AMD EPYC).", "HSE06 single point without a core hole, in VASP, from a semilocal warm-up, 2 runs (216 atoms): 3,442 to 4,199 s each on 16 vCPUs (AMD EPYC).", "HSE06 single point with a core hole, in VASP, from a semilocal warm-up, 4 runs (216 atoms): 3,537 to 4,248 s each on 16 vCPUs (AMD EPYC, Intel Xeon).", "PBEsol single points without a core hole and with each, in VASP, from a semilocal warm-up, 3 runs (216 atoms): 1,178 to 1,288 s each on 16 vCPUs (AMD EPYC, Intel Xeon).", "PBEsol single point without a core hole, in VASP, from a semilocal warm-up (216 atoms): 475 s on 16 vCPUs (AMD EPYC)."]}